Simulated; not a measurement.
{"formula": "K3PuO4(OH)2·2H2O", "space_group": "P2_1/c", "property": "refractive index and optical absorption", "method": {"name": "r²SCAN by independent particles, moved to HSE06's gap, without excitons, local fields, phonons or spin–orbit coupling", "program": "dft", "known_error": "We have no test on magnets, and in our tests on 54 other crystals with direct gaps over 1.2 eV, it missed the refractive index measured below the gap by 3% on average."}, "notes": ["Spin–orbit coupling, which is left out, splits a partly filled f shell, and may change the gap and this spectrum markedly.", "The onsets share the error of HSE06's gap. We have no test on such magnets, and in our tests on four magnetic dioxides of actinides HSE06 missed the measured gap by 0.3 eV on average.", "The remaining notes are on the crystal's structure and ground state.", "A partly filled 5f shell has several states in r²SCAN, and a calculation can end in one that is up to 0.1 eV per atom above the lowest, with another gap and another ranking of the magnetic orders.", "r²SCAN puts the filled 5f levels of plutonium too high and the empty ones too low, so the real gap may be much wider than r²SCAN's, as it was by 1.5 to 2 eV in our tests of three dioxides.", "With spin–orbit coupling a gap in r²SCAN is usually too narrow, so it needn't be nearer the real one than the gap without.", "r²SCAN can choose the wrong magnetic order, or give one to a crystal that really has none."], "caution": "The crystal's structure or ground state is in some doubt; see the notes after the results.", "structure": {"cell": {"a": 7.774, "b": 8.332, "c": 7.693, "beta": 119.37}, "sites": [["K", "2a", 0, 0, 0], ["K", "4e", 0.4123, 0.1954, 0.4589], ["Pu", "2c", 0, 0, 0.5], ["O", "4e", 0.133, 0.1946, 0.5782], ["O", "4e", 0.1706, 0.5651, 0.9039], ["O", "4e", 0.2241, 0.604, 0.32], ["O", "4e", 0.4458, 0.5028, 0.6883], ["H", "4e", 0.1902, 0.7147, 0.3313], ["H", "4e", 0.3628, 0.5404, 0.5477], ["H", "4e", 0.4304, 0.5374, 0.3016]], "relaxed_in": "r²SCAN", "starting_structure": "a calculated one from the Materials Project"}, "values": {"refractive_index_at_long_wavelengths": 1.72, "electronic_permittivity": 2.96, "refractive_index_at_589_nm": 1.75, "refractive_index_at_589_nm_by_polarisation": {"at 43° from c": 1.64, "along b": 1.78, "at 14° from a": 1.83}, "birefringence_at_long_wavelengths": 0.173, "birefringence_at_589_nm": 0.193, "abbe_number": 27, "onset_of_direct_absorption_at_1_per_μm_eV": 4.22, "onset_above_band_gap_eV": 0.53, "onset_of_direct_absorption_at_10_per_μm_eV": 4.28, "direct_absorption_at_589_nm_per_μm": 0, "efficiency_of_an_ideal_solar_cell_0.5_μm_thick_by_direct_absorption_percent": 0.0}, "ground_state": {"method": "r²SCAN", "program": "dft", "energy_above_hull_meV_per_atom": 0, "magnetic_order": "ferromagnetic", "kind_of_order_is_decided_in_this_method": false}, "notes_on_the_results": {"notes": ["Every transition is moved up by 1.56 eV, which makes the least direct gap 3.87 eV, as in HSE06. The band gap in HSE06 is 3.69 eV, and without a phonon or the flip of a spin nothing is absorbed between the two.", "The transition across r²SCAN's least direct gap, at Γ, is forbidden or nearly so: its Kane energy 2|p|²/m is under 0.01 eV. No transition at that point up to 3.0 eV higher has a mean Kane energy of 1 eV.", "Direct absorption that is under 1 per μm, but can still matter in a thick piece, begins at the least direct gap of 3.87 eV.", "Some polarisation reaches 1 per μm at 4.21 eV, and at 4.30 eV all of them do, a spread of 0.10 eV. The first polarisation lies at 29° from c and the last at 52° from c, 81° apart.", "Up to 11 eV, the mean ε₂, smoothed, has 8 peaks, of which the lowest in energy and the most prominent are 2.8 at 4.4 eV, 3.4 at 7.4 eV, 2.8 at 8.3 eV and 3.0 at 9.8 eV.", "In a magnet one shift for all transitions is crude, and those within an ion's own shell, which colour many such crystals, are missing. With Pu, spin–orbit coupling could lower the edge by anything from almost nothing to about 1.2 eV, depending on which states form it. If p, d or f levels of Pu form a band edge, spin–orbit coupling mixes them, which can brighten a weak or forbidden transition, though not one that parity forbids, and can shrink the spread between polarisations. r²SCAN misplaces the f levels of Pu, so the transitions from or to them are unreliable.", "The remaining notes are on the crystal's structure and ground state.", "The ground state's moments on plutonium are the spins alone, without the orbital moments that spin–orbit coupling brings. The real moments on plutonium, and their order, may be quite different, or they may vanish.", "The magnetic order is undecided, since the lowest states are too close to rank with confidence."]}, "run_times": {"this_property": ["HSE06 single point with band energies, 2 runs (36 atoms, 20 k-points, bands at 6 k-points, spin-polarised): 9.2 to 11 min each on 16 vCPUs (AMD EPYC).", "PBEsol+U single point, 2 runs (36 atoms, 8 k-points, spin-polarised): 32 to 33 s each on 4 vCPUs (AMD EPYC).", "PBEsol+U search for the lowest filling of the orbitals (36 atoms, 8 k-points, spin-polarised, light settings): 24 s on 4 vCPUs (AMD EPYC).", "r²SCAN single point with independent-particle optics, 2 runs (36 atoms, 90 k-points, spin-polarised): 65 s (1 k-point for the optics, 73 empty bands) and 25 min (122 empty bands) on 16 vCPUs (AMD EPYC).", "Together these used 12 vCPU-hours."]}}